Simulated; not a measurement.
{"formula": "CdSiN2", "space_group": "I-42d", "property": "band gap under pressure", "method": {"name": "r²SCAN, from cells of slightly less and more volume with the shape and atoms relaxed, at 0 K", "program": "dft", "known_error": "In our tests of r²SCAN on nine mostly stiff crystals without moments, the gap's dE/d ln V was on average 1.0 eV from the measured one and its dE/dP 7 meV per GPa, though a soft crystal's error per GPa can be many times that."}, "notes": ["The remaining notes are on the crystal's structure and ground state.", "The gap in r²SCAN is typically 20 to 30% too narrow, by our tests."], "values": {"gap_slope_with_pressure_meV_per_GPa": 30.3, "gap_slope_with_log_volume_eV": -5.81, "least_direct_gap_slope_with_log_volume_eV": -5.43, "hydrostatic_bulk_modulus_GPa": 192}, "structure": {"cell": {"a": 4.801, "c": 8.165}, "sites": [["Cd", "4a", 0, 0, 0], ["Si", "4b", 0, 0, 0.5], ["N", "8d", 0.3429, 0.25, 0.125]], "relaxed_in": "r²SCAN", "starting_structure": "a calculated one from the Alexandria database"}, "ground_state": {"method": "r²SCAN", "program": "dft", "energy_above_hull_meV_per_atom": 23, "band_gap_eV": 2.18, "magnetic_order": "none"}, "notes_on_the_results": {"notes": ["With 2% less and more volume (steps of 0.02 in ln V), and the shape and atoms relaxed, the pressure changes by +3.99 and −3.68 GPa, which is a bulk modulus of 192 GPa. Each 1% of volume changes a by 0.28% and c by 0.45%.", "The r²SCAN gap changes by +116 meV when squeezed and by −116 meV when stretched, so dE/d ln V is −5.81 eV and dE/dP is 30.3 meV per GPa.", "The least direct gap changes by +109 meV when squeezed and by −108 meV when stretched, so its dE/d ln V is −5.43 eV and its dE/dP is 28.3 meV per GPa.", "The remaining notes are on the crystal's structure and ground state.", "Another structure of this formula, one from the Materials Project in space group Pna2_1, lies 6 meV per atom below the crystal."]}, "run_times": {"this_property": ["r²SCAN relaxation in a fixed cell, 7 runs (8 atoms, 432 k-points): from 10 s (1 step) to 15 s (3 steps) on 4 vCPUs (AMD EPYC), summing to 82 s.", "r²SCAN single point with band energies, 3 runs (8 atoms, 5×5×5 k-mesh, bands at 44 k-points): 7 to 8 s each on 4 vCPUs (AMD EPYC), summing to 23 s.", "Together these used 7.0 vCPU-minutes."]}}